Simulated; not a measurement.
{"formula": "AlPoBr", "space_group": "P2_1/c", "property": "one free layer's structure and bands, and the energy to peel it off the crystal", "method": {"name": "r²SCAN+rVV10, with HSE06 for the gap that is marked so", "program": "dft", "known_error": "In our tests its exfoliation energies lay within the wide scatter of measurements for three crystals and 35% under the one measurement for a fourth, the gaps of 11 monolayers were on average a fifth narrower than tunnelling spectra give on a substrate (which itself narrows them), and the ionisation energies of three dichalcogenides were within 0.15 eV of the usual values on a substrate, so that with the narrow gaps their affinities came out 0.4 to 0.6 eV too large, while wide-gap BN's ionisation energy was 1.5 eV too small. Those tests were all without HSE06."}, "notes": ["The layer's other figures leave out spin–orbit coupling.", "The layer was relaxed with about 14 Å of vacuum between its images, keeping its symmetry, and wasn't tested for distortions or unstable vibrations. Its cell is converged to about 0.3% by its stress, with any steps made between relaxations in fixed cells.", "The space group and the ground state are the bulk crystal's, as are the sizes of the errors in the later notes, though their warnings about the method hold for the layer too.", "The remaining notes are on the crystal's structure and ground state.", "Rough estimates, from structures that learned potentials relaxed, put some other structures of this formula higher, and DFT didn't calculate them.", "Nearly all the compounds of Po from which the hull is built are copies of like elements' compounds, so a missing competing phase is likelier than usual.", "Without spin–orbit coupling, the gap in r²SCAN+rVV10 of a compound of Pb, Bi or Po can be far wider than the real one, as it is in PbTe and Bi₂Te₃.", "With spin–orbit coupling a gap in r²SCAN+rVV10 is usually too narrow, so it needn't be nearer the real one than the gap without."], "caution": "Some of these results are doubtful; see the notes after them.", "structure": {"free_layer": {"layer_group_in_its_standard_setting": "p2_1/b11", "cell": {"a": 7.374, "b": 8.084, "gamma": 90.0}, "columns": ["element", "x", "y", "height_Å"], "atoms": [["Al", 0.1973, 0.3866, -0.374], ["Al", 0.3027, 0.8867, -0.374], ["Al", 0.6973, 0.1134, 0.374], ["Al", 0.8027, 0.6133, 0.374], ["Po", 0.6515, 0.8438, -1.285], ["Po", 0.8485, 0.3438, -1.285], ["Po", 0.1515, 0.6562, 1.285], ["Po", 0.3485, 0.1562, 1.285], ["Br", 0.1381, 0.9434, -2.264], ["Br", 0.3619, 0.4434, -2.264], ["Br", 0.6381, 0.5566, 2.264], ["Br", 0.8619, 0.0566, 2.264]], "relaxed_in": "r²SCAN+rVV10"}, "bulk_crystal": {"cell": {"a": 7.622, "b": 7.354, "c": 8.114, "beta": 117.25}, "sites": [["Al", "4e", 0.0502, 0.1973, 0.4092], ["Po", "4e", 0.1928, 0.6492, 0.9258], ["Br", "4e", 0.328, 0.1337, 0.0868]], "relaxed_in": "r²SCAN+rVV10", "starting_structure": "a guess, made by putting other elements into another crystal's structure, with its cell estimated from like compounds, by learned potentials and a fit to DFT's volumes"}}, "values": {"exfoliation_energy_meV_per_Å2": 12.8, "exfoliation_energy_meV_per_atom": 64, "layer_band_gap_eV": 3.03, "layer_gap_is_direct": true, "layer_valence_top_at": "Γ", "layer_conduction_bottom_at": "Γ", "layer_band_gap_hse06_eV": 3.37, "layer_band_gap_with_spin_orbit_eV": 2.49, "layer_ionisation_energy_eV": 6.2, "layer_electron_affinity_eV": 3.17, "layer_magnetic_order": "none", "layer_thickness_between_outermost_nuclei_Å": 4.53, "layer_strain_when_freed_percent": {"least": -0.4, "greatest": 0.3}, "layer_spacing_in_the_crystal_Å": 6.78, "shortest_contact_between_layers_Å": 3.97}, "ground_state": {"method": "r²SCAN+rVV10", "program": "dft", "energy_above_hull_meV_per_atom": 0, "magnetic_order": "none"}, "notes_on_the_results": {"notes": ["Where the edges lie is less sure than the gap, since other valleys may come close.", "In HSE06, by the DFT code, at the same positions and without spin–orbit coupling, the layer's gap is 3.37 eV, direct or nearly so. The crystal's gap in HSE06 is 3.06 eV.", "In the DFT code's r²SCAN+rVV10, the layer's gap is 2.49 eV with spin–orbit coupling and 3.03 eV without.", "The shortest contact between the crystal's layers is Po–Br, which may be partly a chemical bond, unlike those in the van der Waals crystals of our tests."]}, "run_times": {"this_property": ["r²SCAN+rVV10 single point, 15 runs (12 atoms): from 34 s (36 k-points) to 63 s (9 k-points, cell with vacuum) on 4 vCPUs (Intel Xeon), summing to 12 min.", "r²SCAN+rVV10 relaxation in a fixed cell, 4 runs (12 atoms, 9 k-points, cell with vacuum): from 35 s (3 steps) to 93 s (6 steps) on 16 vCPUs (Intel Xeon), summing to 3.7 min.", "r²SCAN+rVV10 single point with band energies, 4 runs (12 atoms, 9 k-points, cell with vacuum): from 19 s (bands at 10 k-points) to 42 s (bands at 54 k-points) on 16 vCPUs (Intel Xeon), summing to 2.0 min.", "HSE06 single point with band energies (12 atoms, 9 k-points, bands at 2 k-points, cell with vacuum): 42 s on 32 vCPUs (Intel Xeon).", "HSE06 single point with band energies (12 atoms, 3×3×3 k-mesh, bands at 1 k-point): 33 s on 16 vCPUs (Intel Xeon).", "r²SCAN+rVV10+SOC single point with band energies, 2 runs (12 atoms, 9 k-points, cell with vacuum): 2.3 min (bands at 13 k-points) and 7.2 min (with a search for the band edges over many further k-points) on 16 vCPUs (Intel Xeon).", "Together these used 5.3 vCPU-hours."]}}